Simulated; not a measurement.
{"formula": "Ba2CeF8", "space_group": "C2/m", "property": "band gap", "method": {"name": "HSE06, without phonons or spin–orbit coupling, but for the values that name the coupling", "program": "dft", "known_error": "In our three tests on gaps that end in an empty f level, HSE06 without spin–orbit coupling lay 0 to 1.1 eV above the measured optical gap."}, "notes": ["Coordinates of k are in the reciprocal axes of the conventional cell."], "values": {"band_gap_eV": 4.05, "gap_type": "direct", "valence_top_at": "zone-boundary point k = (0.5, 0.5, −0.5)", "conduction_bottom_at": "zone-boundary point k = (0.5, 0.5, −0.5)", "least_direct_gap_eV": 4.05, "band_gap_with_spin_orbit_eV": 3.95}, "structure": {"cell": {"a": 15.439, "b": 4.235, "c": 5.575, "beta": 109.59}, "sites": [["Ba", "4i", 0.3249, 0, 0.3175], ["Ce", "2a", 0, 0, 0], ["F", "4i", 0.0949, 0, 0.3864], ["F", "4i", 0.1304, 0, 0.928], ["F", "4i", 0.2809, 0, 0.7425], ["F", "4i", 0.4876, 0, 0.2059]], "relaxed_in": "r²SCAN", "starting_structure": "a calculated one from the Alexandria database"}, "ground_state": {"method": "r²SCAN", "program": "dft", "energy_above_hull_meV_per_atom": 22, "band_gap_eV": 2.27, "magnetic_order": "none"}, "notes_on_the_results": {"notes": ["The valence bands are as high at a point near k = (0.42, 0.4, 0.42), to within 0.01 eV.", "The conduction bands are as low at the zone-boundary point k = (0.5, 0.5, 0), to within 0.01 eV.", "The gap with spin–orbit coupling is HSE06's, less the 0.10 eV that the coupling takes from the gap in r²SCAN on this structure."]}, "run_times": {"this_property": ["HSE06 single point with band energies (11 atoms, 48 k-points, bands at 4 k-points): 41 s on 16 vCPUs (AMD EPYC).", "r²SCAN+SOC single point with band energies (11 atoms, 48 k-points, with a search for the band edges over many further k-points): 7 s on 16 vCPUs (AMD EPYC).", "Together these used 13 vCPU-minutes.", "Of these, the runs added for a study of the band edges with spin–orbit coupling (methods run: r²SCAN+SOC) used 1.9 vCPU-minutes.", "A calculation may also rest on runs that weren't added for it."]}}